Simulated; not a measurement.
{"material": "TaAl₃ on AlGaN₂(000-1)", "family": "contacts to nitride semiconductors", "design": {"semiconductor": "AlGaN2", "face": "(000-1)", "contact": "TaAl3"}, "name": "TaAl₃ on AlGaN₂(000-1)", "semiconductor": "AlGaN2", "semiconductor_face": "(000-1)", "contact": "TaAl3", "contact_structure": "relaxed from COD 4312726", "contact_space_group": "I4/mmm", "spin": "none, so any magnetic order is left out", "terminating_element": null, "segregated_element": null, "method": "Periodic cells of alternating semiconductor and contact, each with two interfaces and its own orientation of the contact, which takes the strain. The learned potential PET-MAD chose each cell's endings and arrangement. Our DFT code then relaxed all but the semiconductor's middle in r²SCAN (PAW, 480 eV). A barrier joins r²SCAN's Fermi level to the bulk's HSE06 band edges through the electrostatic potential in that middle, with spin–orbit coupling in the valence edge. It is the named face's, and the interface energy is the mean of that face's and the opposite one's. The interface energy is against the bulk semiconductor and the strained contact, whose strain energy is the learned potential's, at the chemical potentials given, which are in the middle of any range that is left free, and against the pure element for any added atoms. That with no reservoir has each cell at the potentials that favour it least, of those that the two crystals allow with the difference between the two mixed elements held as given. A relaxation has settled once its forces are under 0.12 eV/Å and the next step promises under 0.03 eV, or once they are under 0.35 eV/Å and two steps have gained under 0.03 eV.", "check_against_measurements": {"summary": "This method failed its comparison with measurements on such contacts. Against published electron barriers of 13 contacts on GaN and AlN, it was 1.16 eV off (root mean square), though studies of n-type and p-type layers differ by more than that among themselves. Within one study, the difference between two contacts was 1.00 eV off, which is worse than the 0.42 eV of predicting none. AlGaN₂, BN, most compounds and interface energies are unchecked. That comparison came before the search was made to favour stoichiometric faces, and a rerun of most of its cases was still worse than predicting none. The calculated gaps of GaN and AlN are 3.15 and 5.61 eV, against a measured 3.43 (Liu et al., MRS Proceedings) and 6.02 (Physical Review B 82, 075208, 2010). So these values are this method's, and aren't known to be a real contact's.", "properties": {}}, "notes": ["with one cell, the barrier is that of the arrangement found, and another search could give a different one", "across this face the ordered alloy is a stack of pure planes, and each face is tried with only three of its four endings, so which parent compound's layer the contact meets, and a surplus of up to a plane, needn't be a preference", "on this polar face the barrier is rough, as the potential's slope in the semiconductor's middle is followed in a straight line to the face", "every interface is clean and at 0 K; the search lets the outer 3 to 4 Å of each crystal mix, which for a reactive metal can take up most or all of the contact, as that may be only 11 Å thick", "the search is short and can miss the lowest arrangement, and the barriers have no image lowering or band bending", "the k-mesh is shifted to leave out the zone's centre, so states at a band's very edge aren't sampled; a negative barrier means that the Fermi level lies in the band, and its size is rough", "VASP supplied the band edges' small steps from the k-mesh to the true extrema, and the spin–orbit shift", "the two mixed elements' chemical potentials differ as the energies of formation of AlN and GaN do, or as nearly as the contact allows", "in choosing the cells, any more or less N than a stoichiometric face has was priced at whichever end of the semiconductor's range of chemical potentials favours it least", "AlGaN₂ is an ordered crystal, which stands for the alloy with equal parts", "the search could add or remove outer atoms, so the element that meets the contact needn't be the one that usually ends this face"], "electron_barrier_eV": 0.89, "hole_barrier_eV": 3.29, "hse06_band_gap_eV": 4.18, "interface_energy_J_per_m2": 0.61, "interface_energy_with_no_reservoir_J_per_m2": 0.61, "values_are": "means over the cells", "cells_without_a_result": 0, "barrier_standard_error_eV": 0.27, "barrier_standard_error_is": "from the 0.27 eV by which such a contact's cells usually scatter", "chemical_potentials_against_the_elements_eV": {"Al": -0.49, "Ga": 0.0, "N": -2.02, "Ta": 0.0}, "cells": [{"contact_face": "(001)", "contact_strains_percent": [0.4, -3.4], "area_angstrom2": 42.8, "formula": "Al56Ga20N50Ta9", "electron_barrier_eV": 0.89, "hole_barrier_eV": 3.29, "interface_energy_J_per_m2": 0.61, "rough_electron_barrier_at_the_opposite_face_eV": 1.43, "k_mesh": [6, 4, 1], "largest_force_eV_per_angstrom": 0.07, "relaxation_settled": true, "thickest_mixed_layer_angstrom": 0.0, "contact_atoms": 40, "contact_atoms_over_3.6_angstrom_from_the_semiconductors": 24, "structure_from_the_learned_potential": {"lattice_angstrom": [[4.718, 2.724, 0.0], [-6.291, 5.448, 0.0], [0.569, -0.564, 38.368]], "species": ["Al", "Ta", "Ta", "Al", "Al", "Ta", "N", "Al", "Al", "Al", "Al", "N", "N", "Al", "N", "N", "Al", "N", "Al", "Al", "Al", "N", "N", "N", "N", "Al", "Ga", "Ga", "Ga", "Ga", "N", "N", "N", "N", "N", "Ga", "Al", "Al", "Al", "Al", "Al", "N", "N", "N", "N", "N", "Ga", "Ga", "Ga", "Ga", "Ga", "N", "N", "N", "N", "N", "Al", "Al", "Al", "Al", "Al", "N", "N", "N", "N", "N", "Ga", "Ga", "Ga", "Ga", "Ga", "N", "N", "N", "N", "N", "Al", "Al", "Al", "Al", "Al", "N", "N", "N", "N", "N", "Ga", "Ga", "Ga", "Ga", "Ga", "N", "N", "N", "N", "N", "Al", "Al", "Al", "Al", "Al", "N", "N", "N", "N", "N", "Al", "Al", "Al", "Al", "Al", "Ta", "Ta", "Ta", "Al", "Al", "Al", "Al", "Al", "Al", "Al", "Al", "Al", "Ta", "Ta", "Ta", "Al", "Al", "Al", "Al", "Al", "Al", "Al", "Al", "Al"], "cartesian_positions_angstrom": [[-0.345, 6.41, -15.423], [-0.073, 0.491, -15.329], [1.038, 4.222, -15.461], [-1.297, 2.874, -15.187], [2.242, 1.929, -15.426], [-2.749, 5.129, -15.328], [-3.137, 5.399, -12.511], [1.577, 0.92, -12.984], [-3.143, 3.518, -12.998], [0.022, 3.642, -12.89], [3.051, 3.686, -13.002], [-0.009, 5.466, -12.312], [-0.036, 0.026, -12.511], [-1.557, 6.35, -12.981], [1.586, 2.702, -12.313], [-1.557, 2.729, -12.309], [0.006, 5.454, -10.421], [-1.593, 6.368, -9.947], [-0.015, 0.012, -10.497], [1.584, 2.72, -10.422], [-1.563, 2.726, -10.416], [3.157, 3.628, -9.89], [0.011, 3.635, -9.877], [-3.14, 3.639, -9.89], [1.575, 0.879, -9.947], [-3.14, 5.424, -10.496], [3.153, 3.629, -7.912], [0.004, 3.632, -7.905], [1.575, 0.896, -7.937], [-3.143, 3.637, -7.912], [-3.144, 5.453, -7.281], [1.578, 2.712, -7.286], [-1.574, 2.722, -7.275], [0.007, -0.004, -7.282], [-0.006, 5.455, -7.286], [-1.58, 6.361, -7.937], [-3.144, 5.45, -5.374], [-1.572, 2.723, -5.371], [-0.001, 5.45, -5.376], [0.004, -0.002, -5.374], [1.576, 2.72, -5.377], [-4.717, 6.354, -4.815], [-3.146, 3.632, -4.818], [-1.572, 6.355, -4.815], [3.147, 3.629, -4.817], [0.002, 3.632, -4.819], [-4.718, 6.356, -2.846], [-3.145, 3.632, -2.846], [-1.573, 6.356, -2.846], [3.145, 3.632, -2.846], [0.0, 3.632, -2.846], [-3.145, 5.448, -2.178], [-1.573, 2.724, -2.178], [0.0, 5.448, -2.178], [0.0, 0.0, -2.178], [1.573, 2.724, -2.178], [-3.145, 5.448, -0.286], [-1.573, 2.724, -0.286], [0.0, 5.448, -0.286], [0.0, 0.0, -0.286], [1.573, 2.724, -0.286], [-4.718, 6.356, 0.286], [-3.145, 3.632, 0.286], [-1.573, 6.356, 0.286], [3.145, 3.632, 0.286], [0.0, 3.632, 0.286], [-4.718, 6.356, 2.252], [-3.145, 3.632, 2.252], [-1.573, 6.356, 2.252], [3.145, 3.632, 2.252], [0.0, 3.632, 2.252], [-3.145, 5.448, 2.919], [-1.573, 2.724, 2.919], [0.0, 5.448, 2.919], [0.0, 0.0, 2.919], [1.573, 2.724, 2.919], [-3.145, 5.448, 4.8], [-1.573, 2.726, 4.801], [0.0, 5.45, 4.803], [0.002, -0.001, 4.803], [1.574, 2.723, 4.801], [-4.715, 6.354, 5.4], [-3.147, 3.636, 5.399], [-1.577, 6.354, 5.4], [3.147, 3.631, 5.388], [0.0, 3.633, 5.388], [-0.001, 3.639, 7.328], [3.15, 3.63, 7.329], [-1.585, 6.351, 7.347], [-3.148, 3.642, 7.345], [-4.711, 6.353, 7.346], [-1.572, 2.722, 8.013], [1.57, 2.731, 8.017], [-0.004, 5.455, 8.026], [-6.286, 5.445, 8.028], [-3.151, 5.446, 8.084], [-1.555, 2.706, 9.871], [1.568, 2.754, 9.874], [-0.003, 5.46, 9.887], [-6.278, 5.443, 9.888], [-3.154, 5.445, 9.973], [-0.022, 3.654, 10.493], [3.162, 3.608, 10.494], [-3.13, 3.586, 10.54], [1.55, 0.957, 10.544], [-1.569, 6.361, 10.55], [-0.178, 3.891, 12.396], [3.264, 3.352, 12.394], [-2.895, 3.216, 12.393], [1.25, 1.315, 12.389], [-1.556, 6.366, 12.455], [1.551, 3.62, 14.41], [-2.023, 4.567, 14.485], [-5.88, 5.416, 14.486], [-3.477, 6.726, 14.452], [-0.811, 2.262, 14.446], [0.297, 5.969, 14.478], [-0.248, 4.096, 16.596], [3.355, 3.153, 16.594], [-3.948, 4.989, 16.604], [-2.609, 2.735, 16.588], [1.0, 1.791, 16.588], [-1.593, 6.35, 16.625], [-3.44, 6.798, 18.725], [0.251, 5.902, 18.724], [-0.802, 2.268, 18.71], [-2.107, 4.536, 18.747], [1.557, 3.627, 18.732], [-5.8, 5.437, 18.745], [-1.613, 6.337, 20.891], [-2.612, 2.727, 20.883], [1.018, 1.814, 20.896], [-3.974, 4.975, 20.891], [-0.278, 4.072, 20.896], [3.406, 3.186, 20.881]]}, "structure_relaxed_in_r2scan": {"lattice_angstrom": [[4.718, 2.724, 0.0], [-6.291, 5.448, 0.0], [0.504, -0.629, 38.475]], "species": ["Al", "Ta", "Ta", "Al", "Al", "Ta", "N", "Al", "Al", "Al", "Al", "N", "N", "Al", "N", "N", "Al", "N", "Al", "Al", "Al", "N", "N", "N", "N", "Al", "Ga", "Ga", "Ga", "Ga", "N", "N", "N", "N", "N", "Ga", "Al", "Al", "Al", "Al", "Al", "N", "N", "N", "N", "N", "Ga", "Ga", "Ga", "Ga", "Ga", "N", "N", "N", "N", "N", "Al", "Al", "Al", "Al", "Al", "N", "N", "N", "N", "N", "Ga", "Ga", "Ga", "Ga", "Ga", "N", "N", "N", "N", "N", "Al", "Al", "Al", "Al", "Al", "N", "N", "N", "N", "N", "Ga", "Ga", "Ga", "Ga", "Ga", "N", "N", "N", "N", "N", "Al", "Al", "Al", "Al", "Al", "N", "N", "N", "N", "N", "Al", "Al", "Al", "Al", "Al", "Ta", "Ta", "Ta", "Al", "Al", "Al", "Al", "Al", "Al", "Al", "Al", "Al", "Ta", "Ta", "Ta", "Al", "Al", "Al", "Al", "Al", "Al", "Al", "Al", "Al"], "cartesian_positions_angstrom": [[-0.308, 6.474, -15.506], [-0.021, 0.569, -15.469], [1.108, 4.295, -15.523], [-1.238, 2.933, -15.366], [2.301, 1.982, -15.504], [-2.689, 5.166, -15.46], [-3.158, 5.401, -12.45], [1.563, 0.904, -13.004], [-3.151, 3.528, -13.02], [0.041, 3.651, -12.975], [3.053, 3.676, -13.024], [-0.024, 5.473, -12.321], [-0.043, 0.009, -12.454], [-1.58, 6.342, -13.004], [1.585, 2.686, -12.322], [-1.553, 2.732, -12.346], [-0.005, 5.453, -10.454], [-1.596, 6.361, -9.92], [-0.019, 0.005, -10.513], [1.577, 2.714, -10.454], [-1.566, 2.725, -10.467], [3.149, 3.632, -9.891], [0.005, 3.632, -9.881], [-3.142, 3.631, -9.891], [1.567, 0.882, -9.919], [-3.15, 5.425, -10.51], [3.148, 3.629, -7.935], [-0.001, 3.63, -7.929], [1.57, 0.894, -7.949], [-3.145, 3.633, -7.935], [-3.148, 5.447, -7.272], [1.574, 2.713, -7.278], [-1.576, 2.72, -7.269], [-0.0, -0.004, -7.272], [-0.008, 5.452, -7.278], [-1.585, 6.358, -7.95], [-3.147, 5.447, -5.382], [-1.575, 2.722, -5.38], [-0.003, 5.448, -5.385], [-0.0, -0.003, -5.382], [1.572, 2.719, -5.385], [-4.72, 6.354, -4.803], [-3.148, 3.631, -4.805], [-1.574, 6.354, -4.803], [3.144, 3.629, -4.804], [-0.0, 3.631, -4.807], [-4.718, 6.356, -2.846], [-3.145, 3.632, -2.846], [-1.573, 6.356, -2.846], [3.145, 3.632, -2.846], [0.0, 3.632, -2.846], [-3.145, 5.448, -2.178], [-1.573, 2.724, -2.178], [0.0, 5.448, -2.178], [0.0, 0.0, -2.178], [1.573, 2.724, -2.178], [-3.145, 5.448, -0.286], [-1.573, 2.724, -0.286], [0.0, 5.448, -0.286], [0.0, 0.0, -0.286], [1.573, 2.724, -0.286], [-4.718, 6.356, 0.286], [-3.145, 3.632, 0.286], [-1.573, 6.356, 0.286], [3.145, 3.632, 0.286], [0.0, 3.632, 0.286], [-4.718, 6.356, 2.252], [-3.145, 3.632, 2.252], [-1.573, 6.356, 2.252], [3.145, 3.632, 2.252], [0.0, 3.632, 2.252], [-3.145, 5.448, 2.919], [-1.573, 2.724, 2.919], [0.0, 5.448, 2.919], [0.0, 0.0, 2.919], [1.573, 2.724, 2.919], [-3.145, 5.448, 4.808], [-1.572, 2.726, 4.811], [-0.0, 5.45, 4.812], [0.002, -0.001, 4.812], [1.574, 2.724, 4.81], [-4.714, 6.355, 5.391], [-3.145, 3.636, 5.391], [-1.576, 6.355, 5.392], [3.149, 3.632, 5.383], [0.001, 3.634, 5.382], [0.0, 3.638, 7.339], [3.154, 3.629, 7.34], [-1.582, 6.352, 7.354], [-3.145, 3.641, 7.353], [-4.708, 6.354, 7.352], [-1.57, 2.72, 7.996], [1.573, 2.73, 7.997], [-0.001, 5.456, 8.003], [-6.279, 5.446, 8.009], [-3.148, 5.446, 8.061], [-1.554, 2.704, 9.88], [1.572, 2.752, 9.882], [-0.003, 5.458, 9.89], [-6.27, 5.44, 9.897], [-3.148, 5.443, 9.978], [-0.017, 3.656, 10.445], [3.17, 3.602, 10.449], [-3.133, 3.586, 10.502], [1.562, 0.956, 10.518], [-1.564, 6.362, 10.512], [-0.175, 3.857, 12.356], [3.254, 3.416, 12.358], [-2.906, 3.232, 12.374], [1.259, 1.289, 12.378], [-1.534, 6.359, 12.432], [1.546, 3.611, 14.367], [-2.046, 4.562, 14.453], [-5.872, 5.418, 14.453], [-3.471, 6.746, 14.451], [-0.82, 2.265, 14.399], [0.285, 5.947, 14.465], [-0.267, 4.083, 16.573], [3.354, 3.161, 16.574], [-3.955, 4.988, 16.58], [-2.62, 2.736, 16.581], [0.994, 1.787, 16.58], [-1.599, 6.35, 16.595], [-3.438, 6.803, 18.727], [0.238, 5.892, 18.726], [-0.817, 2.262, 18.713], [-2.123, 4.534, 18.74], [1.544, 3.622, 18.742], [-5.797, 5.439, 18.74], [-1.607, 6.34, 20.876], [-2.634, 2.728, 20.87], [1.02, 1.81, 20.879], [-3.969, 4.983, 20.881], [-0.289, 4.072, 20.882], [3.4, 3.18, 20.879]]}}], "run_times": ["structure search with the learned potential PET-MAD, 2 runs (135 to 158 atoms): 984 to 1,024 s each on 16 vCPUs (AMD EPYC).", "r²SCAN relaxation in our DFT code (135 atoms): 174 s on 16 vCPUs (Intel Xeon).", "r²SCAN single point in our DFT code (135 atoms): 616 s on 16 vCPUs (Intel Xeon)."]}